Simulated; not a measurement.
{"formula": "MgRh4Sn6", "space_group": "I-42m", "property": "Mössbauer parameters", "of": {"nucleus": "119Sn"}, "method": {"name": "r²SCAN", "program": "dft", "known_error": "In our tests its isomer shifts missed 27 measured ones by 0.12 mm/s on average, and its splittings were typically a quarter off, and too large for tin(II)."}, "notes": ["The parameters are for atoms at rest. Velocities are for the γ ray of 23.87 keV. The splitting has the sign of eQVzz, for the excited level's tabulated quadrupole moment Q of −132 mb (Stone, IAEA, INDC(NDS)-0833, 2021). A site's number counts its element's sites in the structure's order.", "The isomer shift is against CaSnO₃ or SnO₂, from the density at the nucleus by a straight line that is fitted to the measured shifts of 27 sites. How well it ranks similar crystals hasn't been tested.", "Spin–orbit coupling is left out, which can move the gradients at and beside Sn. In our tests it moved some heavy elements' by next to nothing, and Bi's in Bi₂Se₃ by over half."], "values": {"sites": {"Sn1": {"isomer_shift_mm_per_s": 1.85, "quadrupole_splitting_mm_per_s": -2.53, "Vzz_1e21_V_per_m2": 28.0, "asymmetry": 0.76, "Vzz_axis": "along c"}, "Sn2": {"isomer_shift_mm_per_s": 1.93, "quadrupole_splitting_mm_per_s": 2.05, "Vzz_1e21_V_per_m2": -24.7, "asymmetry": 0.13, "Vzz_axis": "towards a neighbouring Rh"}}, "mean_isomer_shift_mm_per_s": 1.91}, "structure": {"cell": {"a": 6.861, "c": 9.717}, "sites": [["Mg", "2a", 0, 0, 0], ["Rh", "8i", 0.1866, 0.1866, 0.4238], ["Sn", "4c", 0, 0.5, 0], ["Sn", "8i", 0.1613, 0.1613, 0.7065]], "relaxed_in": "r²SCAN", "starting_structure": "a calculated one from the Alexandria database"}, "ground_state": {"method": "r²SCAN", "program": "dft", "energy_above_hull_meV_per_atom": 9, "magnetic_order": "none"}, "notes_on_the_results": {"notes": ["By Löwdin's projections, Sn1's valence shell holds 1.41 s and 2.64 p electrons, of which the p orbital along the axis of Vzz holds 0.66 electrons, and the two across it 0.99 each on average; Sn2's valence shell holds 1.46 s and 2.65 p electrons, of which the p orbital along the axis of Vzz holds 1.03 electrons, and the two across it 0.81 each on average. These counts move charge from anions to cations, so they compare only between sites with like neighbours, and to about 0.03 electron. In our tests such counts followed large changes of a gradient, but not always those of about 10%. In a few test crystals an s electron was worth about +3.6 mm/s of shift, and a p electron −0.4."]}, "run_times": {"this_property": ["r²SCAN single point with electric field gradients (11 atoms, 800 k-points): 15 s on 16 vCPUs (AMD EPYC).", "r²SCAN single point with electric field gradients (11 atoms, 7×7×7 k-mesh): 33 s on 4 vCPUs (AMD EPYC).", "r²SCAN single point (11 atoms, 7×7×7 k-mesh): 40 s on 4 vCPUs (AMD EPYC).", "Together these used 8.9 vCPU-minutes."]}}